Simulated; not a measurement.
{"formula": "La5C2Cl9", "space_group": "P-1", "property": "band gap", "method": {"name": "HSE06, without phonons or spin–orbit coupling, but for the values that name the coupling", "program": "dft", "known_error": "In our tests on 150 semiconductors to which it gave 1 to 4 eV, HSE06 missed the measured gap by 0.3 eV on average, and was up to about 1 eV too narrow in ionic ones."}, "notes": ["Coordinates of k are in the reciprocal axes of the conventional cell."], "values": {"band_gap_eV": 2.41, "gap_type": "indirect, but nearly direct", "valence_top_at": "zone-boundary point k = (0, 0.5, 0)", "conduction_bottom_at": "zone-boundary point k = (0.5, 0.5, 0)", "least_direct_gap_eV": 2.43, "least_direct_gap_at": "zone-boundary point k = (0.5, 0.5, 0)", "band_gap_with_spin_orbit_eV": 2.41}, "structure": {"cell": {"a": 8.697, "b": 8.742, "c": 12.035, "alpha": 84.74, "beta": 85.6, "gamma": 61.34}, "sites": [["La", "2i", 0.1039, 0.2025, 0.5064], ["La", "2i", 0.1275, 0.7678, 0.7708], ["La", "2i", 0.2058, 0.1818, 0.9934], ["La", "2i", 0.2333, 0.4201, 0.2423], ["La", "2i", 0.3908, 0.9006, 0.283], ["C", "2i", 0.1442, 0.1951, 0.3115], ["C", "2i", 0.1734, 0.1855, 0.1898], ["Cl", "1a", 0, 0, 0], ["Cl", "1f", 0.5, 0, 0.5], ["Cl", "2i", 0.0809, 0.8378, 0.27], ["Cl", "2i", 0.1583, 0.3731, 0.7579], ["Cl", "2i", 0.1742, 0.5519, 0.0053], ["Cl", "2i", 0.2154, 0.8301, 0.5322], ["Cl", "2i", 0.2194, 0.4601, 0.4783], ["Cl", "2i", 0.3924, 0.9159, 0.7765], ["Cl", "2i", 0.4585, 0.8244, 0.0517], ["Cl", "2i", 0.4874, 0.4865, 0.7307]], "relaxed_in": "r²SCAN", "starting_structure": "a measured one from the Crystallography Open Database"}, "ground_state": {"method": "r²SCAN", "program": "dft", "energy_above_hull_meV_per_atom": 0, "band_gap_eV": 1.85, "magnetic_order": "none"}, "notes_on_the_results": {"notes": ["Spin–orbit coupling doesn't change the gap in r²SCAN on this structure, and so is taken not to change HSE06's."]}, "run_times": {"this_property": ["HSE06 single point with band energies (32 atoms, 12 k-points, bands at 8 k-points): 62 s on 32 vCPUs (AMD EPYC).", "r²SCAN+SOC single point with band energies (32 atoms, 18 k-points, with a search for the band edges over many further k-points): 72 s on 16 vCPUs (AMD EPYC).", "Together these used 52 vCPU-minutes.", "Of these, the runs added for a study of the band edges with spin–orbit coupling (methods run: r²SCAN+SOC) used 19 vCPU-minutes.", "A calculation may also rest on runs that weren't added for it."]}}